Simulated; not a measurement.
{"formula": "CoAs2Te2O10", "space_group": "P-1", "property": "band gap", "method": {"name": "HSE06, without phonons or spin–orbit coupling, but for the values that name the coupling", "program": "dft", "known_error": "In our tests on 44 magnetic insulators of 3d metals, HSE06 missed the measured gap, mostly an edge of absorption, by 0.7 eV on average, and was usually too wide."}, "notes": ["Whether the gap is direct is judged in the zone of the magnetic cell, which is twice as large as the crystal's primitive cell and folds its bands.", "Excitations within a partly filled d shell can absorb light far below this gap.", "That is with the moments along c, and is only an estimate, since a magnet's band edges may be other states in the two methods.", "The remaining notes are on the crystal's structure and ground state.", "r²SCAN+U can choose the wrong magnetic order, or give one to a crystal that really has none."], "values": {"band_gap_eV": 3.51, "gap_type": "indirect", "least_direct_gap_eV": 3.59, "band_gap_with_spin_orbit_eV": 3.48, "sizes_of_the_largest_moments_within_atomic_spheres_μB": {"Co": 2.61}}, "structure": {"cell": {"a": 4.759, "b": 6.27, "c": 6.301, "alpha": 88.6, "beta": 68.58, "gamma": 74.76}, "sites": [["Co", "1a", 0, 0, 0], ["As", "2i", 0.3369, 0.8881, 0.3994], ["Te", "2i", 0.262, 0.4106, 0.1947], ["O", "2i", 0.0144, 0.0299, 0.3116], ["O", "2i", 0.2645, 0.62, 0.4171], ["O", "2i", 0.2899, 0.6508, 0.9597], ["O", "2i", 0.358, 0.1673, 0.8693], ["O", "2i", 0.4067, 0.1727, 0.4303]], "relaxed_in": "r²SCAN+U (U = 2.3 eV on Co)", "starting_structure": "a calculated one from the Open Quantum Materials Database"}, "ground_state": {"method": "r²SCAN+U", "program": "dft", "energy_above_hull_meV_per_atom": 62, "band_gap_eV": 2.75, "band_gap_with_spin_orbit_eV": 2.72, "magnetic_order": "antiferromagnetic"}, "notes_on_the_results": {"notes": ["The gap with spin–orbit coupling is HSE06's, less the 0.03 eV that the coupling takes from the gap in r²SCAN+U on this structure."]}, "run_times": {"this_property": ["HSE06 single point with band energies (30 atoms, 30 k-points, bands at 9 k-points, spin-polarised): 3.5 min on 16 vCPUs (AMD EPYC)."]}}